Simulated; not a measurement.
{"formula": "Mg3FePt4", "space_group": "P4/mmm", "property": "altermagnetism and spin splitting", "method": {"name": "r²SCAN", "program": "dft", "known_error": "Its classing of a given order agreed with a second analysis for all 137 antiferromagnets in our tests, so it is as sure as the calculated order and structure."}, "notes": ["The values leave out spin–orbit coupling.", "The remaining notes are on the crystal's structure and ground state.", "r²SCAN puts the magnetic metals Cr, Fe and Co too low in energy beside many of their compounds, so one that has been made can seem unstable, most of all where that element is among its competing phases.", "r²SCAN can give a metal moments that are too large, or that the real one lacks, and can choose the wrong order."], "structure": {"cell": {"a": 2.924, "c": 14.191}, "sites": [["Mg", "1a", 0, 0, 0], ["Mg", "2g", 0, 0, 0.2529], ["Fe", "1b", 0, 0, 0.5], ["Pt", "2h", 0.5, 0.5, 0.1264], ["Pt", "2h", 0.5, 0.5, 0.385]], "relaxed_in": "r²SCAN", "starting_structure": "a calculated one from the Alexandria database"}, "values": {"is_altermagnet": false, "largest_spin_moment_within_a_sphere_μB": 3.43}, "ground_state": {"method": "r²SCAN", "program": "dft", "energy_above_hull_meV_per_atom": 19, "magnetic_order": "antiferromagnetic"}, "notes_on_the_results": {"notes": ["In the calculated order, spins are parallel out to 13.08 Å, and opposed in all of the Fe–Fe pairs at 14.19 Å and in all at 14.49 Å. The real crystal's pattern can be another.", "It isn't an altermagnet, since a translation takes one spin's atoms to the other's, which makes the two spins' bands the same at every k-point. None of the orders that were searched is one."]}}